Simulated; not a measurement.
{"formula": "ZrSe2", "space_group": "P-3m1", "property": "point defect", "of": {"defect": "interstitial H"}, "method": {"name": "HSE06 supercell at one k-point, with the atoms held where r²SCAN+rVV10 left them after a search in PBEsol, and corrected for its size", "program": "VASP 6.6.1, with our DFT code for the band gap and the permittivities, and pydefect 0.10.1 for the correction", "known_error": "Hydrogen's levels were 0.09 eV from measured ones on average in eight semiconductors."}, "notes": ["Charges from +1 to −1 were calculated, in a supercell of 54 atoms whose images lie 11.4 Å apart. There, at one mean-value k-point, away from Γ, VASP relaxed eleven defect structures with PBEsol, and then, with r²SCAN+rVV10, the best at each charge that the defect held. A relaxation stops, often at its first step in the second functional, once it is predicted to gain under 4 meV more in the first or 8 meV in the second, and that gain is counted. One that runs out of steps may have up to 50 meV left. The size correction (after Kumagai and Oba) uses a static permittivity of 7 to 58 by axis.", "Only the nearest neighbours are listed, so longer bonds may be left out."], "caution": "Some of these results are doubtful; see the notes after them.", "values": {"host_band_gap_eV": 0.96, "stable_charges": [1, -1], "further_charges_may_be_stable": true, "transition_levels": [{"charges": "+1/-1", "above_valence_band_eV": 0.86, "below_conduction_band_eV": 0.11}]}, "structure": {"cell": {"a": 3.788, "c": 6.183}, "sites": [["Zr", "1a", 0, 0, 0], ["Se", "2d", "1/3", "2/3", 0.2537]], "relaxed_in": "r²SCAN+rVV10", "starting_structure": "a calculated one from the Materials Project"}, "ground_state": {"method": "r²SCAN+rVV10", "program": "our DFT code", "energy_above_hull_meV_per_atom": 0, "magnetic_order": "none"}, "notes_on_the_results": {"notes": ["VASP then ran HSE06 on three of the defect's structures and on the perfect cell, with the atoms held. Those are the states that were stable in r²SCAN or might become so, and the hybrid hasn't tested any other charge. The valence-band top is the perfect cell's highest level, moved by r²SCAN's step from its k-point to the true top, and the gap of 1.0 eV is HSE06's by our DFT code.", "As the Fermi level rises through the gap, the defect's charge goes from +1 to −1. (+1/−1) lies 0.86 eV above the valence-band top and 0.11 eV below the conduction-band bottom. It takes more than one electron at once, but there the charge 0 lies 0.10 eV higher by a hydrogen-like estimate, so near that a negative U isn't shown.", "Counting from the valence-band top, the study from r²SCAN+rVV10's energies, in the same gap, has (+1/−1) at 0.77 eV.", "At a charge of +1, it has 1 Se at 1.48 Å. At a charge of −1, it has 3 Zr at 2.09 Å and 3 Se at 2.46 to 2.53 Å.", "The level (+1/−1) lies so near the conduction-band bottom that the charge −1 may not be stable.", "The remaining notes are on the crystal's structure and ground state.", "At its size, the gap in r²SCAN+rVV10 is typically 20 to 40% too narrow, by our tests, and can be under half the real one."]}, "run_times": {"this_property": ["Our DFT code, r²SCAN single point, 2 runs (3 atoms): 5 s (144 k-points) and 7 s (576 k-points) on 4 vCPUs (Intel Xeon).", "Our DFT code, r²SCAN single point with band energies, 4 runs (3 atoms): from 4 s (320 k-points, bands at 12 k-points) to 9 s (320 k-points, bands at 33 k-points) on 4 vCPUs, summing to 25 s.", "Our DFT code, HSE06 single point with band energies (3 atoms, 240 k-points, bands at 3 k-points): 26 s on 16 vCPUs (AMD EPYC).", "Our DFT code, r²SCAN DFPT Γ-point phonons, permittivity and Born charges with their ground state (3 atoms, 320 k-points, 1,352-point k-mesh for the density and further k-points of its own for the field's response): 45 s on 4 vCPUs (AMD EPYC).", "pydefect, finite-size charge corrections, 14 runs: 2 to 3 s each on 4 vCPUs, summing to 37 s.", "Its runs, timed or not, include those on the perfect crystal, and the semilocal search for the defect's structures."]}}